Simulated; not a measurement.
{"formula": "LaCuAsF", "space_group": "P4/nmm", "property": "Bader charges", "method": {"name": "r²SCAN, with Bader's analysis of the density", "program": "our DFT code", "known_error": "In our tests on over 100 crystals, our DFT code's and VASP's mean charges of an element differed by 0.01 e in the median, and by about 0.3 e at most, in perchlorates, where our DFT code's match a calculation with all the electrons."}, "notes": ["A Bader charge is not an oxidation state: in a salt it's usually smaller, and in an alloy it also counts how the atoms share the space.", "Our own script averages the atoms' charges, and gives any maximum of the density on a bond between two like atoms of a non-metal or metalloid to those atoms.", "Electrons between the atoms, as in an electride, count as an atom's unless the density has a maximum there.", "The remaining notes are on the crystal's structure and ground state.", "r²SCAN puts Cu's and Ag's filled d levels too high, so such a compound's gap is typically 0.6 to 1.1 eV too narrow, and can close."], "structure": {"origin_choice": 2, "cell": {"a": 4.024, "c": 8.615}, "sites": [["La", "2c", 0.25, 0.25, 0.3124], ["Cu", "2a", 0.75, 0.25, 0], ["As", "2c", 0.25, 0.25, 0.829], ["F", "2b", 0.75, 0.25, 0.5]], "relaxed_in": "r²SCAN", "starting_structure": "a calculated one from the Alexandria database"}, "values": {"mean_charges_e": {"La": 1.89, "Cu": 0.12, "As": -1.16, "F": -0.84}, "mean_basin_volumes_Å3": {"La": 19.7, "Cu": 13.3, "As": 24.1, "F": 12.7}}, "ground_state": {"method": "r²SCAN", "program": "our DFT code", "energy_above_hull_meV_per_atom": 0, "magnetic_order": "none"}, "run_times": {"this_property": ["Our DFT code, r²SCAN single point with Bader charges (8 atoms, 576 k-points): 21 s on 4 vCPUs (AMD EPYC)."]}}